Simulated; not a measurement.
{"formula": "Ca3Pd4Sn2", "space_group": "C2/m", "property": "optical response and colour of a metal", "method": {"name": "r²SCAN", "program": "dft", "known_error": "In our tests on 21 metals, its reflectance near 633 nm missed the measured one by 4 percentage points in the median, but by 19 to 28 in copper, TiN and AuAl₂, and in an earlier test by 38 in VN."}, "notes": ["The spectrum is that of independent particles, without local fields or spin–orbit coupling. The free electrons' damping isn't calculated, but taken as 0.1 eV. The transitions between bands are smeared by 0.1 eV, and their lifetimes, which would smooth peaks and dips, are left out.", "A reflectance is a flat surface's at normal incidence, and the colour is that of its mirror reflection in daylight. They and ε are means over polarisations. The film is free-standing and has that mean ε, and the sunlight is AM1.5G. The sphere is far smaller than the wavelength, and a value for a range is a mean over photon energy.", "The lowest plasmon is taken as the first energy at which ε₁ rises through zero with an ε₂ under 2, or under 5 if that zero is sharp. The strongest peak of energy loss can lie far higher. Over 8 eV ε₁ often grazes zero, so the plasmon can be many eV wide, and another zero could have counted. Its energy hasn't been tested against measurement."], "values": {"unscreened_plasma_energy_of_free_electrons_eV": 4.13, "least_unscreened_plasma_energy_over_polarisations_eV": 2.15, "polarisation_of_plasmon_and_onset": "in the direction in which the crystal conducts best", "lowest_plasmon_eV": 11.04, "interband_onset_eV": null, "reflectance_percent": {"450 nm": 40, "550 nm": 52, "633 nm": 61, "650 nm": 63}, "permittivity_at_633_nm": {"ε1": -6.2, "ε2": 9.0}, "interband_ε2": {"0.5 eV": 62, "0.75 eV": 31, "1 eV": 20, "1.25 eV": 27, "1.5 eV": 16, "2 eV": 8.5, "3 eV": 6.9, "5 eV": 5.6}, "plasmonic_quality_−ε1/ε2_at_633_nm": 0.69, "colour_CIELAB": {"L*": 78, "a*": 3, "b*": 13, "C*": 13}, "sunlight_absorbed_by_an_opaque_piece_percent": 40, "daylight_through_a_10_nm_film_percent": 47, "width_of_hyperbolic_range_eV": 0.16, "absorption_of_a_small_sphere_in_water_um2_per_um3": {"400 to 700 nm": 31, "700 to 1350 nm": 5.0}, "mean_interband_ε2_from_800_to_2500_nm": 28}, "structure": {"cell": {"a": 10.351, "b": 4.535, "c": 8.771, "beta": 97.91}, "sites": [["Ca", "2a", 0, 0, 0], ["Ca", "4i", 0.3751, 0, 0.6117], ["Pd", "4i", 0.0876, 0, 0.6325], ["Pd", "4i", 0.2731, 0, 0.9132], ["Sn", "4i", 0.3186, 0, 0.2231]], "relaxed_in": "r²SCAN", "starting_structure": "a calculated one from the Alexandria database"}, "ground_state": {"method": "r²SCAN", "program": "dft", "energy_above_hull_meV_per_atom": 48, "magnetic_order": "none"}, "notes_on_the_results": {"notes": ["The free electrons' plasma energy is 4.13 eV (5.7 along b, 3.7 at 20° from c and 2.2 at 12° from a). The plasmon is given for light polarised in the direction in which the crystal conducts best. That polarisation's ε₁ first rises through zero at 3.43 eV, but with an ε₂ of 4.9 that is too damped to count as a plasmon. With such a loss a zero counts only if its width is under a fifth of its energy, and this one's width is 2.05 eV. The lowest zero that is sharp, or has little loss, is the plasmon at 11.04 eV.", "For light polarised in the direction in which the crystal conducts best, the ε₂ of the transitions between bands is already over 1 at 0.3 eV, the lowest energy that is looked at, so no onset is given. A clear window, in which it stays under 1 just above the plasmon, is looked for only where the plasmon lies under 5 eV.", "At 633 nm, by axis, ε is −9.4 + 5.5i along b, −8.8 + 11i at 22° from c and −0.38 + 11i at 14° from a. Depending on the polarisation, the reflectance runs from 45 to 75%, a contrast of 30 points.", "The absorption of a small sphere of it in water has no strong, clear peak between 0.5 and 5 eV, but rises to 72 μm² per μm³ by 5 eV. The sphere's plasmon needs ε₁ near −3.5 and a small ε₂.", "From 0.95 eV to 1.11 eV the crystal is hyperbolic: ε₁ is negative for one polarisation and positive for another, and in both larger in size than ε₂. The loss matters least at 1.04 eV, where ε is −36 + 17i along b and 16 + 13i at 28° from a. Its lower end is set by the positive ε₁, and just beyond it ε is 9.5 + 10i at 29° from a. Its upper end is set by the positive ε₁, and just beyond it ε is 19 + 20i at 28° from a."]}, "run_times": {"this_property": ["r²SCAN single point with independent-particle optics (9 atoms, 300 k-points, 160 bands, k·p interpolation between the k-points): 3.0 min on 4 vCPUs (AMD EPYC)."]}}